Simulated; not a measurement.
{"formula": "TlCrTe2", "space_group": "P-3m1", "property": "surface energy and work function", "of": {"face": "(1 0 -1 1)", "termination": "half a plane of Tl, with Te at 1.13 Å beneath it as cut"}, "method": {"name": "r²SCAN+rVV10 on a slab", "program": "dft", "known_error": "In our r²SCAN tests on four faces of Fe and Ni, work functions were 0.25 to 1.0 eV too low, and Fe's mean surface energy matched measurement; other magnets' are untested."}, "notes": ["The slab was started in the crystal's magnetic order, and no other was tried at the face.", "The surface stress is rough: in our test on one face of a metal, it went from 0.8 to 1.9 N/m with the mesh and the thickness.", "The moments are sizes, for each element's outermost atoms, however deep those lie. Each is within a sphere whose radius is about 0.4 of its atom's shortest bond, so a change in that bond at the face changes the value by that alone.", "The cut leaves half of one plane on each side, and a face that ends in a whole plane can have very different values.", "The cut breaks 8.5 Tl–Te (3.42 to 3.43 Å) and 5.7 Cr–Te (2.77 Å) bonds per nm², for the two new faces together.", "The slab is bare and stoichiometric. A learned potential (PET-OMat) chose its cut and starting positions, from which r²SCAN+rVV10 relaxed it, with its middle held. A reconstruction may have been missed, and no other thickness was tried.", "The values leave out spin–orbit coupling.", "The remaining notes are on the crystal's structure and ground state.", "r²SCAN+rVV10 can give a metal moments that are too large, or that the real one lacks, and can choose the wrong order."], "caution": "The crystal's structure or ground state is in some doubt; see the notes after the results.", "structure": {"cell": {"a": 4.078, "c": 7.891}, "sites": [["Tl", "1a", 0, 0, 0], ["Cr", "1b", 0, 0, 0.5], ["Te", "2d", "1/3", "2/3", 0.3153]], "relaxed_in": "r²SCAN+rVV10", "starting_structure": "a calculated one from the Materials Project", "slab": {"atoms": 64, "thickness_A": 12.9, "surface_cell": {"a": 4.08, "b": 34.58, "gamma": 90.0}}}, "values": {"surface_energy_J_per_m2": 0.55, "work_function_eV": 4.47, "tensile_surface_stress_averaged_over_directions_N_per_m": 0.9, "outer_atoms_move_out_from_slab_middle_A": {"Tl": -0.06}, "moment_within_spheres_of_topmost_atoms_μB": {"Cr": 3.33}, "their_moment_within_spheres_in_the_crystal_μB": {"Cr": 3.25}}, "ground_state": {"method": "r²SCAN+rVV10", "program": "dft", "energy_above_hull_meV_per_atom": 0, "magnetic_order": "antiferromagnetic", "kind_of_order_is_decided_in_this_method": false}, "notes_on_the_results": {"notes": ["Another cut of this face gives 0.55 J/m².", "The remaining notes are on the crystal's structure and ground state.", "The magnetic order is undecided, since the lowest states are too close to rank with confidence."]}, "run_times": {"this_property": ["The learned potential PET-OMat, first guess at the structure, which DFT may not use (16 atoms): 10 s on 4 vCPUs (Intel Xeon).", "The learned potential PET-OMat, screening and relaxations of candidate slabs, 3 runs (at most 96 atoms): from 51 s (1 face) to 3.9 min (13 faces) on 16 vCPUs (AMD EPYC), summing to 6.1 min.", "r²SCAN+rVV10 relaxation in a fixed cell, 4 runs (spin-polarised, cell with vacuum): from 2.2 min (48 atoms, 18 k-points, 5 steps) to 8.9 min (64 atoms, 18 k-points, 5 steps) on 16 vCPUs (AMD EPYC), summing to 18 min.", "r²SCAN+rVV10 single point, 7 runs (spin-polarised): from 81 s (32 atoms, 336 k-points) to 7.0 min (64 atoms, 28 k-points, cell with vacuum) on 16 vCPUs (AMD EPYC), summing to 18 min.", "Together these used 11 vCPU-hours.", "These runs were for 4 cuts of its faces together."]}}